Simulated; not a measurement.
{"formula": "Fe3Sn2", "space_group": "Pnma", "property": "magnetic ground state among collinear orders", "method": {"name": "r²SCAN", "program": "dft", "known_error": "On metals of V to Ni other than oxides and halides in our tests, it told rightly whether a magnet has a net moment or is an antiferromagnet in 82 of 96, made strong magnets' net moments 14% too large on average, and gave moments to 13 of 22 that have no magnetic order. Its competing phases and elements may have used any of our builds. Put on one zero, their energies agreed within 0.13 meV per atom in nine of ten, but about one magnetic run in fifty ended in another state."}, "notes": ["The moments are spins alone, and a site's is that within a sphere whose radius is about 0.4 of its atom's shortest bond.", "A label such as Fe1 counts that element's sites, in the structure's order.", "The values with spin–orbit coupling rest on a further run, with no atom moved and the spins started along c. All the others leave it out.", "Moments that are too large can reverse the polarisation's sign, as they do in iron.", "r²SCAN puts the magnetic metals Cr, Fe and Co too low in energy beside many of their compounds, so one that has been made can seem unstable, most of all where that element is among its competing phases. r²SCAN puts grey tin, the reference for Sn, about 0.1 eV per atom too far below white tin, the metal (against the real difference in Mehl et al., arXiv:2010.07168). So a metal's formation energy can be about 0.1 eV too high for each Sn atom, as our fit to measured intermetallics also finds, with a wide scatter. That changes its energy above the hull only where elemental Sn is a competing phase.", "In our tests r²SCAN made most magnetic metals' net moments too large, a few by over half. A weak moment can be several times too large, and even a large one may not be real."], "caution": "Some of these results are doubtful; see the notes after them.", "structure": {"cell": {"a": 7.304, "b": 5.263, "c": 8.407}, "sites": [["Fe", "4c", 0.0899, 0.25, 0.1298], ["Fe", "8d", 0.2217, 0.5127, 0.8732], ["Sn", "4c", 0.396, 0.25, 0.6455], ["Sn", "4c", 0.4456, 0.25, 0.0844]], "relaxed_in": "r²SCAN", "starting_structure": "a guess, made by putting other elements into another crystal's structure, and relaxing or resizing it with learned potentials"}, "values": {"magnetic_order": "ferromagnetic", "kind_of_order_is_decided_in_this_method": true, "net_moment_μB_per_formula_unit": 7.49, "magnetisation_T": 1.08, "site_moments_μB": {"Fe1": 2.58, "Fe2": 2.73, "Sn1": -0.11, "Sn2": -0.07}, "spin_polarisation_at_fermi_level_percent": -42, "with_spin_orbit": {"sizes_of_spin_moments_μB": {"Fe": {"from": 2.58, "to": 2.72}}, "net_spin_moment_μB_per_formula_unit": 7.49}, "without_it_on_the_same_k_points": {"sizes_of_spin_moments_μB": {"Fe": {"from": 2.58, "to": 2.73}}, "net_spin_moment_μB_per_formula_unit": 7.49}, "list_of_orders": [{"order": "parallel spins", "energy_meV_per_magnetic_atom": 0}, {"order": "spins opposed in none of the Fe2–Fe2 pairs at 2.50 Å, none of the Fe1–Fe2 pairs at 2.60 Å, all at 2.74 Å and none at 2.76 Å", "energy_meV_per_magnetic_atom": 82}, {"order": "spins opposed in none of the Fe2–Fe2 pairs at 2.50 Å, none of the Fe1–Fe2 pairs at 2.60 Å, half at 2.74 Å and none at 2.76 Å", "energy_meV_per_magnetic_atom": 90}, {"order": "spins opposed in all of the Fe2–Fe2 pairs at 2.50 Å, half of the Fe1–Fe2 pairs at 2.60 Å, half at 2.74 Å and half at 2.76 Å", "energy_meV_per_magnetic_atom": 265}]}, "measured": ["Measured on Fe3Sn2 (R-3m): net moment 1.26 μB/atom (roughly, at 5 K, by magnetometry, on a single crystal).", "Measured on Fe3Sn2 (R-3m): net moment 1.18 μB/atom (roughly, at 5 K)."], "ground_state": {"method": "r²SCAN", "program": "dft", "energy_above_hull_meV_per_atom": 89}, "notes_on_the_results": {"notes": ["By their coarse meshes of k-points, the list's energies can be several meV off.", "The polarisation is averaged over about 0.1 eV, and is negative since it favours the minority spin.", "Another structure of this formula, one from the Materials Project in space group R-3m, lies 18 meV per atom below the crystal.", "This is the lowest state found from 12 collinear starts. The list's distances and energies, per Fe, are from rougher runs with fewer k-points, on the structure relaxed from parallel spins. With the two compared states relaxed and with the full k-points, the best other state (spins opposed in none of the Fe2–Fe2 pairs at 2.50 Å, all of Fe1–Fe2 at 2.60 Å, none at 2.74 Å and none at 2.76 Å) lies 53 meV per Fe higher. The list leaves out further states, from +92 up.", "The best other state, which lay at +124 meV per Fe in the rougher runs, has relaxed into a structure that differs from the ground state's by a strain of up to 3.6% and shifts of up to 0.19 Å. A start with parallel spins that is relaxed from there reaches no clearly lower form."]}}